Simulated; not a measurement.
{"formula": "C3H5CdNO2S", "space_group": "P2_12_12_1", "property": "refractive index and optical absorption", "method": {"name": "r²SCAN+rVV10 by independent particles, moved to HSE06's gap, without excitons, local fields, phonons or spin–orbit coupling", "program": "dft", "known_error": "In our tests on 54 crystals with direct gaps over 1.2 eV, it missed the refractive index measured below the gap by 3% on average, while Abbe numbers were about a quarter too high, and absorption near the edge was often only half the measured."}, "notes": ["The remaining notes are on the crystal's structure and ground state.", "The gap in r²SCAN+rVV10 is typically 20 to 30% too narrow, by our tests."], "values": {"refractive_index_at_long_wavelengths": 1.88, "electronic_permittivity": 3.52, "refractive_index_at_589_nm": 1.91, "refractive_index_at_589_nm_by_polarisation": {"along a": 1.94, "along b": 1.94, "along c": 1.86}, "birefringence_at_long_wavelengths": 0.077, "birefringence_at_589_nm": 0.083, "abbe_number": 33, "onset_of_direct_absorption_at_1_per_μm_eV": 4.94, "onset_above_band_gap_eV": 0.41, "onset_of_direct_absorption_at_10_per_μm_eV": 5.31, "direct_absorption_at_589_nm_per_μm": 0, "efficiency_of_an_ideal_solar_cell_0.5_μm_thick_by_direct_absorption_percent": 0.0}, "structure": {"cell": {"a": 5.583, "b": 9.466, "c": 9.488}, "sites": [["N", "4a", 0.0506, 0.007, 0.4244], ["H", "4a", 0.0048, 0.3983, 0.4532], ["H", "4a", 0.0158, 0.4659, 0.1667], ["H", "4a", 0.0678, 0.4905, 0.6116], ["H", "4a", 0.1466, 0.6979, 0.0739], ["H", "4a", 0.1955, 0.065, 0.3944], ["Cd", "4a", 0.1472, 0.8374, 0.5919], ["C", "4a", 0.0476, 0.6429, 0.8623], ["C", "4a", 0.1251, 0.6011, 0.0115], ["C", "4a", 0.1302, 0.4696, 0.5048], ["O", "4a", 0.1128, 0.0737, 0.6987], ["O", "4a", 0.1647, 0.745, 0.8099], ["S", "4a", 0.1305, 0.6351, 0.4042]], "relaxed_in": "r²SCAN+rVV10", "starting_structure": "a measured one from the Crystallography Open Database"}, "ground_state": {"method": "r²SCAN+rVV10", "program": "dft", "energy_above_hull_meV_per_atom": 152, "magnetic_order": "none"}, "notes_on_the_results": {"notes": ["Every transition is moved up by 0.83 eV, which makes the least direct gap 4.93 eV, as in HSE06. The band gap in HSE06 is 4.53 eV, and without phonons nothing is absorbed between the two.", "The transition across r²SCAN+rVV10's least direct gap, at Γ, is weak: its Kane energy 2|p|²/m is 0.64 eV, as a mean over polarisations (0.00 along a, 1.9 along b and 0.00 along c). The first transition at that point whose mean Kane energy is 1 eV or more lies 0.66 eV higher.", "Some polarisation reaches 1 per μm at 4.93 eV, and at 5.22 eV all of them do, a spread of 0.29 eV. By axis, it is first reached at 5.22 eV along a, 4.93 eV along b and 5.09 eV along c.", "Up to 12 eV, the mean ε₂, smoothed by 0.1 eV, has peaks of 2.7 at 5.8 eV, 3.1 at 6.7 eV, 4.7 at 7.5 eV and 4.7 at 10.1 eV.", "The onsets share the error of HSE06's gap. In our tests on crystals other than halides to which it gave 4 to 6 eV, HSE06 missed 14 measured band gaps by 0.4 eV on average, nearly always too narrow, and 28 edges of absorption by as much, either way."]}, "run_times": {"this_property": ["HSE06 single point with band energies (52 atoms, 12 k-points, bands at 4 k-points): 29 s on 16 vCPUs (AMD EPYC).", "r²SCAN+rVV10 single point with independent-particle optics (52 atoms, 45 k-points, 244 bands, k·p interpolation between the k-points): 47 s on 16 vCPUs (AMD EPYC).", "r²SCAN+rVV10 single point with independent-particle optics (52 atoms, 45 k-points, 1 k-point for the optics, 78 empty bands): 33 s on 16 vCPUs (AMD EPYC).", "Together these used 29 vCPU-minutes."]}}